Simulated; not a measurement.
{"formula": "MgFeB14", "space_group": "Imma", "property": "Bader charges", "method": {"name": "r²SCAN, with Bader's analysis of the density", "program": "our DFT code", "known_error": "In our tests on over 100 crystals, our DFT code's and VASP's mean charges of an element differed by 0.01 e in the median, and by about 0.3 e at most, in perchlorates, where our DFT code's match a calculation with all the electrons."}, "notes": ["Sites are numbered by element in the order of the structure's list, and are given only where an element's atoms differ by 0.05 e or more.", "A Bader charge is not an oxidation state: in a salt it's usually smaller, and in an alloy it also counts how the atoms share the space.", "Our own script averages the atoms' charges, and gives any maximum of the density on a bond between two like atoms of a non-metal or metalloid to those atoms.", "The remaining notes are on the crystal's structure and ground state.", "r²SCAN puts the magnetic metals Cr, Fe and Co too low in energy beside many of their compounds, so one that has been made can seem unstable, most of all where that element is among its competing phases.", "A non-collinear magnetic order, of which none was calculated, may be lower.", "In an intermetallic compound, boride, carbide or silicide of a transition metal, the gap in r²SCAN can be too wide as well as too narrow.", "r²SCAN can choose the wrong magnetic order, or give one to a crystal that really has none."], "values": {"mean_charges_e": {"Mg": 1.72, "Fe": 0.93, "B": -0.19}, "charges_of_unlike_sites_e": {"B1": -0.23, "B2": -0.43, "B3": -0.05, "B4": -0.22, "B5": -0.09}, "mean_basin_volumes_Å3": {"Mg": 5.7, "Fe": 8.5, "B": 7.8}}, "structure": {"cell": {"a": 5.897, "b": 10.314, "c": 8.129}, "sites": [["Mg", "4e", 0, 0.25, 0.6406], ["Fe", "4c", 0.25, 0.25, 0.25], ["B", "8h", 0, 0.0871, 0.172], ["B", "8h", 0, 0.1448, 0.3804], ["B", "8h", 0, 0.1668, 0.9688], ["B", "16j", 0.1575, 0.0623, 0.8363], ["B", "16j", 0.2466, 0.0804, 0.0446]], "relaxed_in": "r²SCAN", "starting_structure": "a calculated one from the Alexandria database"}, "ground_state": {"method": "r²SCAN", "program": "our DFT code", "energy_above_hull_meV_per_atom": 40, "magnetic_order": "antiferromagnetic"}, "run_times": {"this_property": ["Our DFT code, r²SCAN single point with Bader charges (64 atoms, 90 k-points, spin-polarised): 3.0 min on 16 vCPUs (Intel Xeon)."]}}